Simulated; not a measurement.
{"formula": "Al5P3Se3", "space_group": "Pmm2", "property": "vacancy", "of": {"defect": "Se vacancy", "site": ["Se", "1b", 0, 0.5, 0.2512], "charge": 0}, "method": {"name": "r²SCAN supercell, relaxed in a fixed cell", "program": "dft", "known_error": "In 25 pure metals the vacancy's energy was 0.3 eV from the measured one on average and up to 1.1 eV off, and five vacancies other than O's in compounds with a gap were 0.2 to 1.1 eV too low; no alloy or metallic compound was checked, and of magnetic compounds only two oxides, whose O vacancies were 0.3 and 0.9 eV too high."}, "notes": ["It is in a supercell of 66 atoms that repeats every 11.1 Å.", "In the compound the chemical potential of Se is at most its element's, and wherever it is lower, the vacancy costs less by as much.", "Only the neutral defect was calculated, though in a crystal with a gap a charged one may cost less.", "An element's sites are numbered in the order in which the structure lists them.", "The remaining notes are on the crystal's structure and ground state.", "The gap in r²SCAN is typically 20 to 30% too narrow, by our tests."], "structure": {"cell": {"a": 3.866, "b": 11.598, "c": 5.53}, "sites": [["Al", "1a", 0, 0, 0], ["Al", "2g", 0, 0.3379, 0.0051], ["Al", "2h", 0.5, 0.1642, 0.4965], ["P", "1c", 0.5, 0, 0.7499], ["P", "2g", 0, 0.1679, 0.2482], ["Se", "1b", 0, 0.5, 0.2512], ["Se", "2h", 0.5, 0.3387, 0.7344]], "relaxed_in": "r²SCAN", "starting_structure": "a calculated one, made by putting other elements into a structure from the Materials Project or the Crystallography Open Database and relaxing it with the learned potential PET-OMat"}, "values": {"formation_energy_with_its_atom_put_in_its_element_eV": 2.8, "the_same_with_no_atom_moved_eV": 3.45, "element_as": "trigonal Se (space group P3_121)", "change_of_net_moment_muB": 0.0}, "ground_state": {"method": "r²SCAN", "program": "dft", "energy_above_hull_meV_per_atom": 5, "magnetic_order": "none"}, "notes_on_the_results": {"notes": ["Of the sites that DFT relaxed, the cheapest is Se1.", "Relaxing moves the nearest atoms: 2 Al by 0.33 Å inwards. The only distance that shortens by 0.4 Å or more, to under 3.6 Å, is Al–Al, from 3.76 to 2.93 Å.", "The crystal's gap in r²SCAN is 1.24 eV, and the vacancy leaves no level deep in it, and no free electrons or holes. Its filled levels lie in the valence band or near it, so any electrons that it frees lie that low, which doesn't rule out a deep donor.", "A learned potential (PET-OMat) gave DFT its first guess, and found no other low minimum by pushing the atoms around this vacancy. From the undistorted crystal, DFT reached the same energy. A further site was relaxed only with that potential, which puts Se2 higher, though it can misrank them."]}, "run_times": {"this_property": ["The learned potential PET-OMat, relaxations of a supercell with a vacancy (65 atoms, 2 defect positions): 25 s on 16 vCPUs (Intel Xeon).", "r²SCAN relaxation in a fixed cell, 3 runs (4 k-points): from 11 s (66 atoms, 5 steps) to 20 s (65 atoms, 5 steps) on 16 vCPUs (AMD EPYC), summing to 44 s.", "r²SCAN single point, 5 runs (65 atoms): from 13 s (4 k-points, spin-polarised) to 51 s (3×3×3 k-mesh) on 16 vCPUs, summing to 2.0 min.", "r²SCAN single point, 3 runs: from 9 s (11 atoms, 24 k-points) to 39 s (65 atoms, 4 k-points) on 4 vCPUs (Intel Xeon), summing to 69 s.", "Together these used 55 vCPU-minutes.", "Its runs, timed or not, include those on the perfect crystal, but not any shared ones behind its element's energy."]}}